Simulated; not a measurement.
{"formula": "KMnPO3F3", "space_group": "P2_1/c", "property": "relaxed structure and formation energy", "method": {"name": "r²SCAN+U (U = 1.7 eV on Mn)", "program": "dft", "known_error": "On oxides and halides with a U in our tests, it missed measured formation enthalpies by 0.03 eV per atom and volumes by 1% on average. Its competing phases and elements may have used one too. Put on one zero, their energies agreed within 0.13 meV per atom in nine of ten, but about one magnetic run in fifty ended in another state."}, "notes": ["A learned potential took the relaxation's first steps, and DFT finished it. No distortion of lower symmetry was looked for, except any that an order of spins or orbitals brings, so the crystal may be unstable against one.", "The hull is built from a list of measured and predicted phases of these elements, in the same method. Most of those were relaxed by a learned potential and then loosely by DFT, which in a few left the potential's cell as it was.", "The energies of the metals with a U, and of O₂, F₂ and Cl₂, each have a shift that is fitted to measured formation enthalpies.", "In our tests on fluorides of Cr and Co, the method favoured the metal's higher valence by about 0.2 eV per metal atom, which bears on the energy above the hull.", "A label such as Mn1 counts that element's sites, in the structure's order.", "The formation energy is relative to bcc K, Mn's fitted energy, black P (measured enthalpies usually start from red P or else from white P, which lies higher), O₂'s fitted energy and F₂'s fitted energy.", "Our list of phases has no other structure of this formula, so none was compared.", "In our tests on oxides, the gap in r²SCAN with a U missed measured ones by 0.5 eV on average, and was about as often too wide as too narrow.", "r²SCAN+U can choose the wrong magnetic order, or give one to a crystal that really has none."], "caution": "Some of these results are doubtful; see the notes after them.", "values": {"formation_energy_eV_per_atom": -2.724, "energy_above_hull_meV_per_atom": 0, "band_gap_eV": 1.65, "gap_is_direct": false, "least_direct_gap_eV": 1.72, "density_g_per_cm3": 3.2, "volume_Å3_per_atom": 13.26, "magnetic_order": "ferromagnetic", "kind_of_order_is_decided_in_this_method": false, "net_moment_μB_per_formula_unit": 4.0, "dimensions_of_bonding": 3, "is_polar": false, "nearest_neighbours_Å": {"P–O": 1.5, "P–F": 1.58, "Mn–F": 1.83, "K–F": 2.64}, "neighbours": {"K": "6 F at 2.64 to 3.03 Å and 4 O at 2.78 to 2.97 Å [1 more O at 3.55 Å]", "Mn1": "2 F at 1.86 Å and 4 O (2 at 1.92 and 2 at 2.21 Å) [MnF₂O₄ octahedron, uneven bonds]", "Mn2": "4 F (2 at 1.83 and 2 at 2.17 Å) and 2 O at 1.95 Å [MnF₄O₂ octahedron, uneven bonds]", "P": "3 O (1 at 1.50 and 2 at 1.52 Å) and 1 F at 1.58 Å", "O1 and O2": "1 P at 1.52 Å, 1 Mn at 1.92 to 1.95 Å (P–O–Mn 126 to 138°) and 1 K at 2.94 to 2.97 Å", "O3": "1 P at 1.50 Å, 1 Mn at 2.21 Å (P–O–Mn 130°) and 2 K at 2.78 and 2.87 Å", "F1": "2 Mn at 1.86 and 2.17 Å (132° apart) and 1 K at 2.69 Å", "F2": "1 P at 1.58 Å and 3 K (1 at 2.95, 1 at 3.01 and 1 at 3.03 Å)", "F3": "1 Mn at 1.83 Å and 2 K at 2.64 and 2.79 Å"}, "shortest_distances_of_other_pairs_Å": {"Mn–Mn": 3.69, "K–Mn": 3.78}, "lowest_mixture_of_other_formulas": [{"formula": "KMnP2O7", "space_group": "P2_1/c", "share_of_atoms": 0.407, "formation_energy_eV_per_atom": -2.454, "structure_is_by_analogy": true}, {"formula": "KMnF4", "space_group": "P2_1/c", "share_of_atoms": 0.333, "formation_energy_eV_per_atom": -2.971, "structure_is_from": "the Materials Project"}, {"formula": "KPF6", "space_group": "R-3", "share_of_atoms": 0.148, "formation_energy_eV_per_atom": -3.038, "structure_is_from": "the Materials Project"}, {"formula": "MnPO4", "space_group": "P2_1/c", "share_of_atoms": 0.111, "formation_energy_eV_per_atom": -2.34, "structure_is_by_analogy": true}], "energy_above_that_mixture_meV_per_atom": -24}, "measured": ["Measured at 120 K: a = 5.403 Å, b = 12.479 Å, c = 7.719 Å and β = 114.83° (Armstrong et al., Dalton Transactions, 2012; COD 7022084). The relaxed volume is 1.1% larger. In the measured cell, the relaxed fractional coordinates put every atom within 0.05 Å of its measured place.", "Measured: volume 13.12 Å³/atom (120 K, diffraction)."], "structure": {"cell": {"a": 5.415, "b": 12.513, "c": 7.751, "beta": 114.62}, "sites": [["K", "4e", 0.1523, 0.2003, 0.69], ["Mn", "2a", 0, 0, 0], ["Mn", "2d", 0.5, 0, 0.5], ["P", "4e", 0.3712, 0.6075, 0.3141], ["O", "4e", 0.1816, 0.6052, 0.4133], ["O", "4e", 0.3013, 0.5248, 0.1568], ["O", "4e", 0.333, 0.1152, 0.0542], ["F", "4e", 0.1661, 0.5562, 0.7443], ["F", "4e", 0.2931, 0.7186, 0.2071], ["F", "4e", 0.3621, 0.1356, 0.455]], "relaxed_in": "r²SCAN+U (U = 1.7 eV on Mn)", "before_relaxation": {"source": "a measured one from the Crystallography Open Database", "space_group": "P2_1/c", "cell": {"a": 5.403, "b": 12.479, "c": 7.719, "beta": 114.83}, "sites": [["K", "4e", 0.1452, 0.2006, 0.6882], ["Mn", "2a", 0, 0, 0], ["Mn", "2d", 0.5, 0, 0.5], ["P", "4e", 0.3726, 0.6084, 0.3141], ["O", "4e", 0.1868, 0.6034, 0.4162], ["O", "4e", 0.3014, 0.5268, 0.1542], ["O", "4e", 0.3297, 0.1147, 0.0541], ["F", "4e", 0.1674, 0.5566, 0.7456], ["F", "4e", 0.291, 0.7201, 0.2081], ["F", "4e", 0.3672, 0.1361, 0.4616]]}}, "notes_on_the_results": {"notes": ["Through its 4 O and 2 F, Mn1 shares corners with 2 Mn (Mn–F–Mn 132°) and 4 P. Through its 2 O and 4 F, Mn2 shares corners with 2 Mn (Mn–F–Mn 132°) and 2 P. Through its 3 O and 1 F, P shares corners with 3 Mn. That count leaves out K.", "The relaxed crystal is itself among the listed phases, one from the Materials Project, and the Materials Project or the COD lists a sample in its space group.", "The magnetic order is undecided, since the lowest states are too close to rank with confidence.", "Occupations of the d shells' natural orbitals, out of 1 for each spin, with U = 1.7 eV on Mn: Mn1, majority 1.00 × 2, 0.99, 0.98, 0.39 and minority 0.21, 0.13, 0.08, 0.06, 0.05; Mn2, majority 1.00, 0.99 × 2, 0.97, 0.39 and minority 0.23, 0.11, 0.08, 0.07, 0.05.", "The electrons with a U may settle in several states, and this is the lowest that a search found in this cell.", "The band gap is indirect, from Γ to a point near k = (0.18, 0.01, 0.29). Both edges of the gap belong to the majority spin. The least direct gap within one spin lies at Γ. Here k is in the reciprocal axes of the conventional cell."]}, "run_times": {"relaxation_and_ground_state": ["The learned potential PET-OMat, first guess at the structure, which DFT may not use (36 atoms): 8 s on 4 vCPUs (Intel Xeon).", "r²SCAN+U single point, 33 runs (spin-polarised): from 12 s (36 atoms, 24 k-points, light settings) to 3.6 min (72 atoms, 48 k-points) on 16 vCPUs (AMD EPYC), summing to 22 min.", "r²SCAN+U single point, 2 runs (36 atoms, 12 k-points, spin-polarised, light settings): 23 to 27 s each on 4 vCPUs (AMD EPYC).", "r²SCAN+U search for the lowest filling of the orbitals, 2 runs (36 atoms, 6 k-points, spin-polarised, light settings): 31 to 51 s each on 4 vCPUs (AMD EPYC).", "r²SCAN+U relaxation, 3 runs (spin-polarised): from 32 s (36 atoms, 24 k-points, 5 steps) to 99 s (72 atoms, 12 k-points, 6 steps) on 16 vCPUs (AMD EPYC), summing to 3.0 min.", "r²SCAN+U single point with band energies, 2 runs (36 atoms, 96 k-points, spin-polarised): 71 s (bands at 22 k-points) and 89 s (bands at 81 k-points) on 16 vCPUs (AMD EPYC).", "Together these used 7.5 vCPU-hours."]}}